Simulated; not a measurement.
{"what": "Modifying a surface, as before an etch: added S, on bare Ru(0001)", "coverage": "6 S atoms in the cell, which is 7.9 per nm², or 1/2 for each (1×1) cell of the unreconstructed face", "series": "The coverage changes, through 1, 3, 4, 6, 9 and 12 in the cell.", "method": "Plane-wave PAW DFT in our DFT code, with a smooth cutoff centred on 570 eV, a shifted 4×4 mesh, a dipole correction, and Gaussian smearing of 0.2 eV, extrapolated to zero. Slabs and gases were relaxed in r²SCAN+rVV10. RPBE and rev-vdW-DF2 are single points on the r²SCAN+rVV10 structures and lattice, and of those only rev-vdW-DF2 has dispersion. The cell keeps the untreated lattice, so a modified layer can be strained. Energies have no zero-point, thermal or spin–orbit terms, and none is a barrier. Each slab's energy had a search for lower electronic states, spin-polarised ones included. Each gas is the lowest of a few shapes, in each functional's own lowest spin, which needn't be the measured ground state.", "starting_surface": "Ru₆₀, over 75.6 Å². The slab was cut from the bulk crystal, with 5 atomic layers. The lowest 2 are held at the bulk's places.", "search": "Basin hopping with short anneals, on the learned potentials PET-MAD-XS and PET-MAD-S (1.6), which have no spin, tried 11,110 structures, with the added atoms on the surface, in its bonds and beneath it. The lowest structures at a lower coverage (repeated at other sites) and with other added elements were also tried here, first on a learned potential. The surface's own atoms could move, but none was added or lost. A structure didn't count if a molecule had come off, if two like added atoms had bonded, if one lay among the held atoms, or if it stood over 6 Å above the starting top. DFT calculated 16 of them and relaxed 4, with PET-MAD-S choosing the optimiser's steps. DFT ranked them without spin, apart from the few that had a search for lower states. The lowest in this cell needn't be the real surface's form, nor one that it can reach.", "known_errors": "This kind's check against measurements passed for structures, and missed for energies and levels. In r²SCAN+rVV10, 25 bond lengths of adatoms on metals, Si and Ge were off by a mean 1.3% (0.03 Å), and the commonest site was right in all 30 layers, though for I on Ni(100) the lowest structure was a rebuilt one, and not the measured overlayer. It overbound H, O, Cl and I on metals by a mean 12% of the bond to the free atom (0.41 eV in 14 cases, against a mark of 8%), and by 28% in the four with a halogen. On those 14, rev-vdW-DF2 erred by 12% and RPBE by 5%. They take the lowest calculated coverage, which can be below the measured one. In r²SCAN+rVV10, eight changes of a work function, ionisation energy or electron affinity were off by a mean 38% (0.51 eV, against a mark of 25%), and 11 of 12 measured signs were right. The largest error was 87% (2.6 eV), for O on diamond, where the search found a rebuilt layer that the real surface needn't have. Against nine measured enthalpies of reactions among main-group gases, the bare electronic energies were off by a mean 2% (0.16 eV) in r²SCAN+rVV10, 8% in RPBE, 5% in rev-vdW-DF2 and 2% in HSE06. Against four of tungsten's fluorides, which also lack spin–orbit coupling, r²SCAN+rVV10 overbound by a mean 7% (0.9 eV). Removal energies haven't been checked against measurements, and aren't etch rates. They can jump by several eV between coverages, with how well the hole heals. Of about 1,600 whose remaining atoms another calculation also reached, a fifth were over 10% lower with the rest in its lowest known form. RPBE's removal energies can be far below the others'. In one test each on Si, TiN and HfO₂, relaxing the slabs in RPBE at its own volume raised them by 1, 5 and 19% (up to 0.65 eV), which closed under a fifth of that difference. A second search, twice as hard and from another seed, ended over 0.05 eV a cell above or below the first in 3 of 78 plain overlayers, and in 33 of 76 rebuilt layers. Those 33 differed by a median 3% of the mean reaction energy (0.04 eV), and four by over 10%. On the same structures and one k-point, VASP differed from our DFT code by a mean 0.7% in both 173 reaction energies (0.01 eV) and 100 removal energies (0.03 eV). We relaxed two coverages of N on this face again in r²SCAN+rVV10, on a slab with two more free layers. That raised their mean energies from N₂ by 7 and 18% (0.10 and 0.03 eV), and moved their changes of the work function by under 10%.", "lowest_structure_in_r²SCAN+rVV10": "The added atoms lie on the surface, and break none of its back bonds.", "reaction_energies_eV (negative is downhill)": [{"reaction": "1/2 S₂(g) → S(surface)", "mean_from_the_starting_surface": {"r²SCAN+rVV10": -3.17, "RPBE": -2.41, "rev-vdW-DF2": -3.01}, "methods_on_its_sign": "they agree", "mean_from_4_to_6_in_the_cell": {"r²SCAN+rVV10": -2.53, "RPBE": -1.73, "rev-vdW-DF2": -2.4}}, {"reaction": "S(g) → S(surface)", "mean_from_the_starting_surface": {"r²SCAN+rVV10": -5.6, "RPBE": -4.75, "rev-vdW-DF2": -5.47}, "methods_on_its_sign": "they agree"}, {"reaction": "H₂S(g) → S(surface) + H₂(g)", "mean_from_the_starting_surface": {"r²SCAN+rVV10": -2.36, "RPBE": -1.65, "rev-vdW-DF2": -2.24}, "methods_on_its_sign": "they agree"}], "taking_off_an_atom": {"about": "The energy to take one atom of the surface into the gas, alone or with ligands from within 5 Å. PET-MAD-S ranked up to 12 unlike atoms that have enough within that reach, mostly with only their own and the nearest others, and DFT relaxed what the easiest of those left behind. That had no further search, so each value is an upper bound on its reaction's energy in this cell. A lone atom was taken from a modified site. Bonds and moves are net changes, since a like atom can drop into the hole. Only these products were tried.", "from_this_surface": [{"leaves_as": "Ru(g)", "its_unpaired_electrons_in_r²SCAN+rVV10": 4, "energy_eV": {"r²SCAN+rVV10": 7.97, "RPBE": 7.08, "rev-vdW-DF2": 8.37}, "methods_on_the_sign": "they agree", "bonds_cut": {"Ru–Ru": 9, "Ru–S": 1}, "net_bonds_gained_by_the_rest": {"Ru–S": 5}, "atoms_tried": 4, "largest_move_of_the_rest_Å": 2.18}], "from_the_starting_surface": [{"leaves_as": "Ru(g)", "its_unpaired_electrons_in_r²SCAN+rVV10": 4, "energy_eV": {"r²SCAN+rVV10": 8.33, "RPBE": 7.4, "rev-vdW-DF2": 8.71}, "methods_on_the_sign": "they agree", "bonds_cut": {"Ru–Ru": 9}, "atoms_tried": 1, "largest_move_of_the_rest_Å": 0.05}]}, "the_modified_layer": {"about": "All in r²SCAN+rVV10, as means over each group. For the surface's own atoms, two numbers are the values before and after the modification. Bonds are judged by distance. A back bond joins two of the starting surface's atoms, other than H and terminal groups, and counts as broken once it's 25% longer or another atom has gone into it. ICOHP (more negative for a stronger covalent bond, and not a bond energy) and the bond order ICOBI come from our DFT code's own, still provisional projection, and compare only between bonds of the same elements. Bader's charges are left out where their basins are in doubt. Löwdin's depend on the projection, and show only trends.", "added_atoms": [{"atoms": "4 S, bonded to 3 Ru, in an hcp hollow", "height_over_those_Å": 1.64, "Bader_charge_e": -0.39, "Löwdin_charge_e": -0.11, "S–Ru": {"length_Å": 2.289, "range_Å": [2.27, 2.33], "ICOHP_eV": -3.28, "ICOBI": 0.55}}, {"atoms": "2 S, bonded to 3 Ru, in an fcc hollow", "height_over_those_Å": 1.73, "Bader_charge_e": -0.39, "Löwdin_charge_e": -0.13, "S–Ru": {"length_Å": 2.298, "ICOHP_eV": -3.2, "ICOBI": 0.55}}], "lowest_and_highest_added_atom_over_the_starting_top_Å": [1.74, 1.79], "mean_distance_to_the_nearest_like_added_atom_Å": {"S": 3.01}, "the_surface's_atoms": [{"atoms": "6 Ru, bonded to 1 S of the added atoms", "rise_Å": -0.02, "Bader_charge_e": [-0.06, 0.15], "change_of_Löwdin_charge_e": 0.11, "back_bonds_an_atom": {"before": 9.0, "kept": 9.0}, "kept_back_bonds": {"to": "Ru", "length_Å": [2.656, 2.659], "ICOHP_eV": [-1.57, -1.48], "ICOBI": [0.358, 0.32]}}, {"atoms": "6 Ru, bonded to 2 S of the added atoms", "rise_Å": 0.15, "Bader_charge_e": [-0.06, 0.22], "change_of_Löwdin_charge_e": 0.15, "back_bonds_an_atom": {"before": 9.0, "kept": 9.0}, "kept_back_bonds": {"to": "Ru", "length_Å": [2.656, 2.703], "ICOHP_eV": [-1.57, -1.33], "ICOBI": [0.358, 0.288]}}], "broken_back_bonds_in_the_cell": 0}, "levels_eV": {"work_function_before_and_after": {"r²SCAN+rVV10": [5.08, 5.16], "RPBE": [4.8, 4.9], "rev-vdW-DF2": [5.23, 5.19]}, "its_change": {"r²SCAN+rVV10": 0.09, "RPBE": 0.1, "rev-vdW-DF2": -0.04}}, "other_structures": {"others_that_r²SCAN+rVV10_relaxed_to_within_0.01_to_0.2_eV_a_cell": 0, "some_with_other_sites_or_bonds (which needn't be the next lowest)": [{"r²SCAN+rVV10_energy_above_this_one_eV_a_cell": 2.37, "added_atoms": "4 S bonded to 3 Ru; 1 S bonded to 4 Ru; 1 S bonded to 5 Ru, with at least one of those over 0.6 Å above it. Broken bonds of the surface's own: 5."}]}, "structure": {"about": "Relaxed in r²SCAN+rVV10, in Cartesian Å, and without its 36 deepest atoms.", "cell": [[9.343, 0.0, 0.0], [-4.671, 8.091, 0.0], [0.0, 0.0, 28.0]], "added": ["S 4.79 5.59 12.24", "S 2.45 1.55 12.24", "S 6.08 2.65 12.19", "S -0.93 6.69 12.19", "S 1.59 5.24 12.19", "S 8.60 1.19 12.19"], "others": ["Ru 0.80 6.77 10.62", "Ru -1.54 2.73 10.62", "Ru 3.11 0.08 10.58", "Ru 5.45 4.13 10.58", "Ru 0.85 1.39 10.58", "Ru 3.19 5.43 10.58", "Ru 5.45 1.34 10.44", "Ru -1.55 5.39 10.44", "Ru 0.77 4.04 10.44", "Ru 3.10 8.09 10.44", "Ru 3.10 2.68 10.38", "Ru 5.44 6.73 10.38", "Ru 1.58 0.03 8.40", "Ru 3.91 4.08 8.40", "Ru -0.79 4.02 8.40", "Ru 1.54 8.07 8.40", "Ru 1.54 2.71 8.37", "Ru 3.91 1.34 8.37", "Ru 3.88 6.76 8.37", "Ru -3.09 5.39 8.37", "Ru 6.24 2.68 8.36", "Ru 8.54 1.35 8.36", "Ru -0.77 6.73 8.36", "Ru 1.54 5.40 8.36"]}, "run_times": ["r²SCAN+rVV10 relaxation of the starting surface in our DFT code, with other functionals' single points (60 atoms): 1,466 s on 16 vCPUs (AMD EPYC).", "r²SCAN+rVV10 relaxations of a gas in our DFT code, with other functionals' single points, 5 runs (1 to 3 atoms): 29 to 671 s each on 8 vCPUs (AMD EPYC).", "relaxations with the treatment undone, on the learned potential PET-MAD-S (1.6): 20 s on 32 vCPUs (Intel Xeon).", "r²SCAN+rVV10 relaxations of the surfaces that products leave behind, in our DFT code, with other functionals' single points, 2 runs (59 to 65 atoms): 719 to 3,120 s each on 32 vCPUs (AMD EPYC, Intel Xeon).", "basin hopping on the learned potentials PET-MAD-XS and PET-MAD-S (1.6), 2 runs (66 atoms): 629 to 677 s each on 16 vCPUs (AMD EPYC, Intel Xeon).", "r²SCAN+rVV10 relaxations of a coverage's candidates in our DFT code, with other functionals' single points (66 atoms): 3,071 s on 32 vCPUs (Intel Xeon).", "relaxations with a learned potential, and not DFT, 2 runs (66 atoms): 1 s each on one shared H100."]}